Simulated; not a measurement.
{"formula": "Eu(OH)I", "space_group": "C2/m", "property": "refractive index and optical absorption", "method": {"name": "r²SCAN by independent particles, moved to HSE06's gap, without excitons, local fields, phonons or spin–orbit coupling", "program": "dft", "known_error": "We have no test on magnets, and in our tests on 54 other crystals with direct gaps over 1.2 eV, it missed the refractive index measured below the gap by 3% on average."}, "notes": ["Spin–orbit coupling, which is left out, narrows the band gap by an estimated 0.24 eV, and may move the onsets by as much.", "The onsets share the error of HSE06's gap. In our tests on three rock-salt chalcogenides of divalent europium, HSE06's gap was 1 to 1.5 eV narrower than the measured one, and we have no test on its other compounds.", "The remaining notes are on the crystal's structure and ground state.", "r²SCAN can make the volume of a compound of divalent Eu 5% too small.", "r²SCAN puts europium's filled 4f states too high, so the real gap may be much wider than r²SCAN's.", "With spin–orbit coupling a gap in r²SCAN is usually too narrow, so it needn't be nearer the real one than the gap without.", "r²SCAN can choose the wrong magnetic order, or give one to a crystal that really has none."], "caution": "Some of these results are doubtful; see the notes after them.", "values": {"refractive_index_at_long_wavelengths": 1.89, "electronic_permittivity": 3.56, "refractive_index_at_589_nm": 1.96, "refractive_index_at_589_nm_by_polarisation": {"along b": 1.95, "nearly perpendicular to the ab plane": 1.96, "at 8° from a": 1.96}, "birefringence_at_long_wavelengths": 0.017, "birefringence_at_589_nm": 0.012, "abbe_number": null, "onset_of_direct_absorption_at_1_per_μm_eV": 3.1, "onset_above_band_gap_eV": 0.43, "onset_of_direct_absorption_at_10_per_μm_eV": 3.35, "direct_absorption_at_589_nm_per_μm": 0, "efficiency_of_an_ideal_solar_cell_0.5_μm_thick_by_direct_absorption_percent": 3.7}, "structure": {"cell": {"a": 12.005, "b": 4.341, "c": 7.47, "beta": 108.24}, "sites": [["Eu", "4i", 0.2005, 0, 0.2788], ["O", "4i", 0.3407, 0, 0.5995], ["H", "4i", 0.4229, 0, 0.6096], ["I", "4i", 0.1006, 0, 0.8045]], "relaxed_in": "r²SCAN", "starting_structure": "a calculated one, made by putting other elements into a structure from the Materials Project or the Crystallography Open Database and relaxing it with the learned potential PET-OMat"}, "ground_state": {"method": "r²SCAN", "program": "dft", "energy_above_hull_meV_per_atom": 0, "magnetic_order": "ferromagnetic"}, "notes_on_the_results": {"notes": ["Every transition is moved up by 1.83 eV, which makes the least direct gap 2.70 eV, as in HSE06. That is also its band gap, to within 0.02 eV.", "The transition across r²SCAN's least direct gap, at Γ, is weak: its Kane energy 2|p|²/m is 0.04 eV, as a mean over polarisations. That is summed over the 2 transitions within about 0.03 eV of the lowest. No transition at that point up to 3.0 eV higher has a mean Kane energy of 1 eV.", "Direct absorption that is under 1 per μm, but can still matter in a thick piece, begins at the least direct gap of 2.70 eV.", "The polarisations' onsets lie close together: their spread, from where one reaches 1 per μm to where all do, is 0.03 eV.", "Up to 10 eV, the mean ε₂, smoothed by 0.1 eV, has peaks of 1.9 at 3.5 eV, 0.46 at 5.5 eV and 6.1 at 8.5 eV.", "The mean index rises by 0.0705 from 656 to 486 nm, for an Abbe number of 13.6, which doesn't count, since the crystal absorbs at or near those wavelengths.", "Sunlight (AM1.5G) offers 4.2 mA/cm² above the band gap of 2.68 eV, of which a film 500 nm thick on a mirror, with no reflection at its front, absorbs 1.7. With only the radiative loss of a perfect absorber with that gap, a film's efficiency would be 3.7%. That is as uncertain as the absorption near the edge.", "The shift exceeds the gap that it corrects, so the strength of the absorption near the edge is uncertain. Where that absorption is strong, the index is uncertain too, even at long wavelengths. In a magnet one shift for all transitions is crude, and those within an ion's own shell, which colour many such crystals, are missing. If p, d or f levels of I form a band edge, spin–orbit coupling mixes them, which can brighten a weak or forbidden transition, though not one that parity forbids. r²SCAN misplaces the f levels of Eu, so the transitions from or to them are unreliable.", "The remaining notes are on the crystal's structure and ground state.", "Going by its formulas, the lowest mixture of competing phases holds more trivalent Eu than the crystal does. r²SCAN binds that ion too weakly, and so puts the crystal too low against that mixture."]}, "run_times": {"this_property": ["HSE06 single point with band energies (8 atoms, 36 k-points, bands at 4 k-points, spin-polarised): 20 s on 16 vCPUs (AMD EPYC).", "r²SCAN single point with independent-particle optics (8 atoms, 288 k-points, 107 bands, k·p interpolation between the k-points, spin-polarised): 30 s on 16 vCPUs (AMD EPYC).", "r²SCAN single point with independent-particle optics (8 atoms, 288 k-points, 1 k-point for the optics, 37 empty bands, spin-polarised): 25 s on 16 vCPUs (AMD EPYC).", "Together these used 20 vCPU-minutes."]}}